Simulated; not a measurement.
{"formula": "Ba2YInS5", "space_group": "Cmc2_1", "property": "Seebeck coefficient against doping and temperature", "of": {"carriers": "electrons"}, "method": {"name": "Boltzmann equation at a constant relaxation time, on r²SCAN's bands with spin–orbit coupling and without rVV10", "program": "The DFT code and BoltzTraP2 26.3.1", "known_error": "In our only tests with gaps over 1 eV in r²SCAN, on three oxides and TiCoSb, whose gaps reach 2.2 eV, it fell short of all 14 measured coefficients, typically by a third. Our checks add no k-points between the lines that a note describes, so a value can occasionally be off by several times what they show, above all where many bands cross near an edge, as in a supercell."}, "notes": ["Each mass is that of one parabolic band with as many electrons and the same conductivity or Seebeck coefficient.", "The values without an axis are for grains of all orientations side by side.", "While one sign of carrier conducts, the coefficient depends on how the relaxation time changes with energy, and not on its length. The second set of values has scattering in proportion to the density of states, which in doped crystals missed measurements by more, nearly always falling short, and sometimes had the wrong sign.", "Doping only moves the Fermi level in the static crystal's bands, which is crude at 10²¹ per cm³. Phonon drag and polarons are left out, and whether the crystal can be so doped or so heated isn't calculated.", "The remaining notes are on the crystal's structure and ground state.", "The gap in r²SCAN+rVV10 is typically 20 to 30% too narrow, by our tests."], "caution": "Some of these results are doubtful; see the notes after them.", "structure": {"cell": {"a": 4.12, "b": 17.97, "c": 12.887}, "sites": [["Ba", "4a", 0, 0.115, 0], ["Ba", "4a", 0, 0.1343, 0.3705], ["Y", "4a", 0, 0.2121, 0.6645], ["In", "4a", 0, 0.4518, 0.2411], ["S", "4a", 0, 0.0508, 0.6323], ["S", "4a", 0, 0.2893, 0.0269], ["S", "4a", 0, 0.3154, 0.3087], ["S", "4a", 0, 0.3581, 0.6821], ["S", "4a", 0, 0.4944, 0.9116]], "relaxed_in": "r²SCAN+rVV10", "starting_structure": "a calculated one from the Alexandria database"}, "values": {"net_doping_per_cm3": [1e+18, 1e+19, 1e+20, 1e+21], "seebeck_coefficient_microvolt_per_K": {"300 K": [-366, -181, -63, null], "600 K": [-470, -278, -124, null], "900 K": [-541, -346, -176, null]}, "seebeck_coefficient_with_scattering_by_density_of_states_microvolt_per_K": {"300 K": [-312, -131, -15, null], "600 K": [-400, -208, -53, null], "900 K": [-457, -262, -92, null]}, "seebeck_coefficient_by_axis_microvolt_per_K": {"a": {"300 K": [-370, -186, -70, null], "600 K": [-480, -288, -134, null], "900 K": [-554, -359, -186, null]}, "b": {"300 K": [-353, -166, -25, null], "600 K": [-431, -236, -58, null], "900 K": [-476, -279, -94, null]}, "c": {"300 K": [-366, -181, -63, null], "600 K": [-472, -279, -125, null], "900 K": [-542, -347, -175, null]}}, "conductivity_over_relaxation_time_1e18_per_ohm_m_s": {"300 K": [0.079, 0.77, 6.4, null], "600 K": [0.071, 0.69, 6.0, null], "900 K": [0.063, 0.62, 5.6, null]}, "conductivity_over_relaxation_time_by_axis_1e18_per_ohm_m_s": {"a": {"300 K": [0.12, 1.2, 11, null], "600 K": [0.12, 1.2, 11, null], "900 K": [0.11, 1.1, 10, null]}, "b": {"300 K": [0.042, 0.39, 2.2, null], "600 K": [0.031, 0.29, 1.8, null], "900 K": [0.021, 0.21, 1.4, null]}, "c": {"300 K": [0.071, 0.69, 5.9, null], "600 K": [0.064, 0.63, 5.5, null], "900 K": [0.057, 0.57, 5.2, null]}}, "fermi_level_above_the_conduction_band_bottom_eV": {"300 K": [-0.04, 0.03, 0.18, null], "600 K": [-0.15, -0.02, 0.16, null], "900 K": [-0.28, -0.1, 0.12, null]}, "conductivity_mass_in_electron_masses": {"300 K": [0.36, 0.37, 0.44, null], "600 K": [0.4, 0.41, 0.47, null], "900 K": [0.45, 0.45, 0.5, null]}, "seebeck_mass_in_electron_masses": {"300 K": [0.37, 0.38, 0.46, null], "600 K": [0.42, 0.43, 0.51, null], "900 K": [0.48, 0.49, 0.56, null]}, "highest_power_factor_over_relaxation_time_1e10_W_per_m_K2_s": {"300 K": 3.2, "600 K": 11, "900 K": 21}, "doping_at_that_power_factor_per_cm3": {"300 K": 5e+20, "600 K": 4e+20, "900 K": 4e+20}, "seebeck_coefficient_at_that_power_factor_microvolt_per_K": {"300 K": -37, "600 K": -72, "900 K": -106}, "with_a_coefficient_of_at_least_100_microvolt_per_K": {"highest_power_factor_over_relaxation_time_1e10_W_per_m_K2_s": {"300 K": 2.7, "600 K": 10}, "doping_at_that_power_factor_per_cm3": {"300 K": 3e+19, "600 K": 2e+20}, "seebeck_coefficient_at_that_power_factor_microvolt_per_K": {"300 K": -121, "600 K": -100}}, "gap_of_these_bands_eV": 2.14}, "ground_state": {"method": "r²SCAN+rVV10", "program": "dft", "energy_above_hull_meV_per_atom": 5, "magnetic_order": "none"}, "notes_on_the_results": {"notes": ["The bands have a gap of 2.14 eV, against a gap of 2.16 eV without spin–orbit coupling.", "The sums count the calculated bands' states within 1.2 eV of the band edges, with BoltzTraP2's limit on the Fermi function's argument (fd._FD_XMAX) set to 60. For the second set, our script finds the mean squared velocity at each energy in bins of 0.005 meV, on up to eight randomly shifted k-meshes.", "BoltzTraP2 interpolated the bands from 203 k-points that symmetry leaves distinct, and misses further points near the edges by about 1 meV. The crystal's lattice planes lie up to 12.9 Å apart, so each k-point near a band edge was put on a line of 12 across the zone, at right angles to those planes. As a check, the sums were repeated with lines of half as many, and with a Fourier series that is smoother from one line to the next, each time with other random shifts. That changes the given tables of Seebeck coefficients and conductivities by 2% or less, with a coefficient's size taken as at least 86 μV/K and at most 500.", "A null Seebeck coefficient at one doping is where the Fermi level would lie over 0.5 eV beyond the gap, which wasn't calculated.", "The highest power factor is sought among the dopings of 10¹⁷ to 10²¹ per cm³ that give the coefficient the carriers' own sign, and leave the Fermi level within 0.5 eV of the gap. At 300 and 600 K its coefficient is under 100 μV/K in size, so the carriers' own conduction of heat would leave a poor thermoelectric."]}, "run_times": {"this_property": ["r²SCAN single point (18 atoms, 20 k-points): 20 s on 4 vCPUs (AMD EPYC).", "r²SCAN single point (18 atoms, 120 k-points): 22 s on 16 vCPUs (AMD EPYC).", "r²SCAN single point with band energies (18 atoms, 20 k-points, bands at 48 k-points): 25 s on 16 vCPUs (AMD EPYC).", "r²SCAN single point with band energies (18 atoms, 20 k-points, bands at 4 k-points): 21 s on 4 vCPUs (AMD EPYC).", "r²SCAN+SOC single point with band energies, 3 runs (18 atoms, 20 k-points): from 66 s (bands at 33 k-points) to 76 s (bands at 58 k-points) on 16 vCPUs (Intel Xeon), summing to 3.6 min.", "r²SCAN+SOC single point with band energies (18 atoms, 20 k-points, bands at 118 k-points): 1.9 min on 16 vCPUs (Intel Xeon).", "BoltzTraP2, band interpolation and Boltzmann transport, 3 runs (18 atoms, 38 bands): from 23 s (203 irreducible k-points) to 26 s (152 irreducible k-points) on 4 vCPUs (Intel Xeon), summing to 73 s.", "Together these used 1.8 vCPU-hours."]}}